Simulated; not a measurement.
{"reaction": "[InCl2(NEtMe)]2 → 2 InCl2(NEtMe)", "what": "Splitting the dimer of dichloro(ethylmethylamido)indium, in the gas", "ligands": {"NEtMe": "ethylmethylamido"}, "about": "Each species is calculated as one uncharged molecule in vacuum, in its lowest form found, whatever its form in a real solid, liquid or vapour. Molecules are chosen to fill series, and some have never been made.", "series": ["Splitting the dimer of MCl2(NEtMe), in the gas", "Splitting the dimer of In(NEtMe)Z2, in the gas", "Splitting the dimer of InCl2Z, in the gas"], "method": {"program": "The DFT code, in Gaussian basis sets, with all electrons and scalar relativity (X2C).", "structures": "Shapes, conformers and spins were searched with the learned potential OrbMol-v2. The lowest few of each spin were then relaxed in PBE0-D3(BJ), which also gave the harmonic vibrations. That used x2c-TZVPPall on C and H, and the energies' basis on other atoms.", "energies": "Single points on those structures, each with a search for lower electronic states, in x2c-TZVPPall (quadruple zeta from K on) with added diffuse functions, and with no counterpoise correction. Open shells are unrestricted, and so is a singlet where that lowers it. Each species has the spin that is lowest in ωB97M-V, which is the main method. ωB97M(2) is a double hybrid.", "CCSD(T)": "On restricted Hartree–Fock orbitals, in x2c-TZVPPall, plus MP2's change on going to x2c-QZVPPall with added diffuse functions. Hf to Hg instead have cc-pwCVTZ-PP and cc-pwCVQZ-PP, with core potentials. The valence is correlated, with any shells just under it, and the rest is frozen. It isn't extrapolated to a complete basis.", "thermal_terms": "An ideal gas at 1 bar, of rigid rotors with PBE0-D3(BJ)'s unscaled harmonic vibrations. The entropy of modes under about 100 cm⁻¹ is damped by Grimme's formula. Only one conformer counts, so entropies and free energies of floppy molecules are rough. All the methods share these terms, and the spin–orbit shift.", "charges_and_bond_orders": "Intrinsic charges and spin populations come from the DFT code's own form of intrinsic atomic orbitals, and bond orders are Wiberg–Mayer indices in similar orbitals.", "spin_orbit_coupling": "Its shift is that of self-consistent two-component PBE0, in a triple-zeta basis with spin–orbit core potentials on heavy atoms. A light degenerate radical has its first-order lowering instead, and a free F, Cl or Br atom has its hydride's shift plus that lowering (an atom's from the DFT code's built-in PBE atom)."}, "check_against_measurements": "This reaction counts as unchecked, as the check had too few cases like it. On 20 measured enthalpies of splitting dimers (halides of Li, Na, K, Al, Ga, In, Sn and Fe, and Al2Me6), ωB97M-V is off by a mean of 5 kJ/mol (3.1%), and passes the marks that were set beforehand.", "check_of_the_search": "Of 139 random reactions that were searched again, with 2.5 times the effort and other random starts, 0 of 263 species and 2 of 32 saddles came out over 4 kJ/mol lower. The largest fall in a barrier was 41 kJ/mol (13%). The reaction enthalpies moved by a mean of 0.1 kJ/mol (0.04%). That leaves out 1 whose repeat hadn't ended.", "products_less_reactants": {"enthalpy_at_298_K_kJ_per_mol": {"ωB97M-V": 251.5, "PBE0-D3(BJ)": 242.4, "r²SCAN-D4": 243.6, "ωB97M(2)": 257.3, "CCSD(T)": 260.0}, "agreement": "The 5 values agree on its sign. They span 18 kJ/mol, or 7% of ωB97M-V's.", "its_parts_kJ_per_mol": {"ωB97M-V electronic energy": 260.4, "spin–orbit shift": -0.1, "PBE0-D3(BJ) zero-point energy": -9.8, "heating to 298 K": 1.0}, "PBE0-D3(BJ)_entropy_at_298_K_J_per_mol_K": 225, "ωB97M-V_Gibbs_energy_at_1_bar_kJ_per_mol": {"298 K": 185, "500 K": 139, "700 K": 94}, "D3(BJ)_dispersion's_part_of_PBE0's_value_kJ_per_mol": 42.3}, "ceilings_on_the_rate": {"method": "A rough ceiling, as no path was searched: the equilibrium constant, times the rate at which the two products would rejoin if every collision of hard spheres 5 Å across did so, and at most kT/h. A barrier to rejoining, a change of spin or the need to line up makes the real rate lower, perhaps by powers of ten. It's the forward rate alone, in the high-pressure limit, so a small molecule at a reactor's pressure can be far slower, and a surface far faster. The rates aren't checked against measurements, and an error of 10 kJ/mol changes one 8-fold at 300 °C. The methods share their entropies, whose error can be tenfold too, and isn't in the spread.", "200 °C": {"log10_of_the_rate_per_s": {"ωB97M-V": -6.7, "PBE0-D3(BJ)": -5.7, "r²SCAN-D4": -5.9, "ωB97M(2)": -7.4, "CCSD(T)": -7.7}, "spread_across_methods_in_powers_of_ten": 1.9, "in_ωB97M-V": {"set_by": "the products' parting", "ΔH_kJ_per_mol": 249, "log10_of_the_prefactor_of_exp(−ΔH/RT)_per_s": 20.7}}, "300 °C": {"log10_of_the_rate_per_s": {"ωB97M-V": -2.0, "PBE0-D3(BJ)": -1.1, "r²SCAN-D4": -1.2, "ωB97M(2)": -2.5, "CCSD(T)": -2.7}, "spread_across_methods_in_powers_of_ten": 1.6, "in_ωB97M-V": {"set_by": "the products' parting", "ΔH_kJ_per_mol": 247, "log10_of_the_prefactor_of_exp(−ΔH/RT)_per_s": 20.6}}, "400 °C": {"log10_of_the_rate_per_s": {"ωB97M-V": 1.4, "PBE0-D3(BJ)": 2.1, "r²SCAN-D4": 2.0, "ωB97M(2)": 0.9, "CCSD(T)": 0.7}, "spread_across_methods_in_powers_of_ten": 1.4, "in_ωB97M-V": {"set_by": "the products' parting", "ΔH_kJ_per_mol": 246, "log10_of_the_prefactor_of_exp(−ΔH/RT)_per_s": 20.5}}}, "species": [{"species": "[InCl2(NEtMe)]2", "name": "dichloro(ethylmethylamido)indium dimer", "formula": "C6H16Cl4In2N2", "spin": "singlet", "starts_relaxed": {"by the learned potential": 64, "by DFT, until clearly higher": 3}, "in_PBE0-D3(BJ)": {"bonds_to_the_centre": [{"ligand": "Cl", "count": 4, "distances_Å": {"In–Cl": 2.329}, "bond_order": 0.86, "relaxed_force_constant_N_per_m": 202, "ligand's_intrinsic_charge_e": -0.39}, {"ligand": "NEtMe", "count": 2, "binds": "bridging", "distances_Å": {"In–N": [2.195, 2.199]}, "sum_of_those_bonds'_orders": 1.03, "ligand's_intrinsic_charge_e": -0.19}], "angles_degrees": {"Cl–In–Cl": [121], "Cl–In–N": [109, 111], "N–In–N": [86]}, "distance_between_the_centres_Å": 3.173, "bond_order_between_the_centres": 0.04, "centre's_charge_e": {"intrinsic": 0.97, "Bader": 1.64}, "dipole_moment_D": 0.9, "highest_filled_level_eV": -7.95, "orbital_gap_eV": 6.15, "zero_point_energy_kJ_per_mol": 598.2, "entropy_at_298_K_J_per_mol_K": 652, "strongest_harmonic_infrared_bands_[cm⁻¹,km/mol]": [[339, 74], [375, 120], [579, 89], [871, 76], [1179, 75]], "atoms_Å": "In 0.000 0.000 0.000; Cl 0.880 -0.843 1.985; Cl 1.366 0.477 -1.827; C -1.963 4.044 -0.271; C -0.915 2.950 -0.279; N -1.345 1.699 0.373; C -1.581 1.885 1.812; H -2.875 3.723 -0.781; H -1.585 4.917 -0.806; H -2.223 4.364 0.738; H -0.641 2.715 -1.310; H -0.004 3.305 0.217; H -1.791 0.928 2.291; H -2.432 2.541 2.004; H -0.695 2.310 2.293; In -3.030 0.706 -0.623; Cl -4.858 0.511 0.807; Cl -3.286 1.451 -2.816; C -0.616 -2.841 -1.992; C -1.680 -1.764 -1.924; N -1.794 -1.112 -0.606; C -2.244 -2.051 0.432; H 0.372 -2.437 -1.755; H -0.565 -3.242 -3.005; H -0.823 -3.672 -1.317; H -1.465 -0.990 -2.664; H -2.656 -2.190 -2.186; H -2.426 -1.524 1.370; H -1.501 -2.826 0.630; H -3.180 -2.531 0.133"}}, {"species": "InCl2(NEtMe)", "name": "dichloro(ethylmethylamido)indium", "formula": "C3H8Cl2InN", "spin": "singlet", "starts_relaxed": {"by the learned potential": 32, "by DFT, until clearly higher": 2}, "in_PBE0-D3(BJ)": {"bonds_to_the_centre": [{"ligand": "Cl", "count": 1, "distances_Å": {"In–Cl": 2.322}, "bond_order": 0.88, "relaxed_force_constant_N_per_m": 207, "ligand's_intrinsic_charge_e": -0.38}, {"ligand": "Cl", "count": 1, "distances_Å": {"In–Cl": 2.307}, "bond_order": 0.9, "relaxed_force_constant_N_per_m": 218, "ligand's_intrinsic_charge_e": -0.36}, {"ligand": "NEtMe", "count": 1, "distances_Å": {"In–N": 1.989}, "bond_order": 0.95, "relaxed_force_constant_N_per_m": 325, "ligand's_intrinsic_charge_e": -0.26}], "angles_degrees": {"Cl–In–Cl": [115], "Cl–In–N": [114, 131]}, "centre's_charge_e": {"intrinsic": 1.0, "Bader": 1.61}, "dipole_moment_D": 3.49, "highest_filled_level_eV": -6.68, "orbital_gap_eV": 4.73, "zero_point_energy_kJ_per_mol": 294.2, "entropy_at_298_K_J_per_mol_K": 438, "strongest_harmonic_infrared_bands_[cm⁻¹,km/mol]": [[374, 72], [1203, 63], [1272, 56], [2968, 71], [2985, 165]], "atoms_Å": "In 0.000 0.000 0.000; Cl 1.329 0.355 1.871; Cl -2.170 0.756 0.207; C -1.104 -0.856 -2.916; C 0.348 -1.248 -2.786; N 0.927 -0.905 -1.510; C 2.316 -1.281 -1.383; H -1.239 0.223 -2.808; H -1.722 -1.353 -2.164; H -1.490 -1.138 -3.896; H 0.449 -2.332 -2.948; H 0.929 -0.766 -3.587; H 2.712 -1.004 -0.405; H 2.932 -0.787 -2.146; H 2.447 -2.364 -1.503"}}], "notes_on_the_results": {"remarks": ["The dimer is bridged by 2 NEtMe."]}, "run_times": ["search over shapes, conformers and spins, with the learned potential OrbMol-v2, 2 runs (15 to 30 atoms): 74 to 496 s each on 4 vCPUs (AMD EPYC).", "PBE0-D3(BJ) relaxations and vibrations, in the DFT code (30 atoms): 1,128 s on 16 vCPUs (AMD EPYC).", "single points in four functionals, with PBE0's charges and bond orders, in the DFT code (30 atoms): 285 s on 16 vCPUs (AMD EPYC).", "PBE0-D3(BJ) relaxations and vibrations, in the DFT code (15 atoms): 243 s on 8 vCPUs (AMD EPYC).", "single points in four functionals, with PBE0's charges and bond orders, in the DFT code (15 atoms): 105 s on 8 vCPUs (AMD EPYC).", "PBE0 single points without and with spin–orbit coupling, in the DFT code (30 atoms): 24 s on 16 vCPUs (AMD EPYC).", "CCSD(T) in a triple-zeta basis, and MP2 in a quadruple-zeta one, in the DFT code (30 atoms): 74 s on one H200.", "PBE0 single points without and with spin–orbit coupling, in the DFT code (15 atoms): 19 s on 4 vCPUs (AMD EPYC).", "CCSD(T) in a triple-zeta basis, and MP2 in a quadruple-zeta one, in the DFT code (15 atoms): 228 s on 16 vCPUs (AMD EPYC)."]}